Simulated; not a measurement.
{"formula": "In4Sb3As", "space_group": "P-43m", "property": "lattice thermal conductivity", "of": {"temperature_K": 600}, "method": {"name": "the phonons' Boltzmann equation with three-phonon, four-phonon and isotope scattering but none by electrons, and wave-like tunnelling between branches, on forces from r²SCAN+rVV10", "program": "The DFT code, phono3py 4.13 and FourPhonon 1.3, with our own scripts for the force constants", "known_error": "In our test of r²SCAN near 300 K on 44 crystals that are bonded in three dimensions, it lay typically 13% above single crystals' measured values and 50% above polycrystals', and one in ten was off by a factor of 2. None of those was a metal or a magnet, or held hydrogen."}, "notes": ["The conductivity is the ordered model's. Scattering by disorder is left out, so the disordered alloy's may be several times lower, above all where it mixes unlike masses.", "The conductivity is a mean over directions, for the perfect lattice as it is at 0 K, whether or not that survives to this temperature.", "The force constants were fitted to the forces in 78 randomly displaced supercells, without the long-range forces of Born charges, which need a gap.", "The strongest bonds set the cubic forces' share, which says little of a loosely held atom.", "The carriers' medians are weighted by the heat that each mode carries, and that of the free path needn't be the product of the other two. These medians follow whichever modes still carry the heat, so more scattering can raise them.", "Branches are counted from the lowest at each wavevector.", "The phonons' mesh has 1,331 wavevectors, and a listed mode's share of the heat is that of all its equivalent wavevectors together. The modes nearest Γ also stand for the longer waves that the mesh misses, so their shares, and those of the lowest frequencies, depend on the mesh. The four-phonon rates are sampled at random, so the lifetime and share of a mode that is scattered mostly that way can be far off.", "Tunnelling between branches is in the conductivity, and is left out of the shares of the heat and of the medians. Tunnelling isn't calculated again for any figure in grains, with one isotope or without four-phonon scattering.", "The grains' walls are taken to scatter every phonon.", "The heat capacity and the diffusivity too are the vibrations' alone.", "The supercells' electrons are smeared by 0.2 eV, which weakens any anomaly that comes from the Fermi surface.", "Wavevectors q are in the reciprocal axes of the conventional cell.", "The values leave out spin–orbit coupling."], "caution": "The crystal's structure or ground state is in some doubt; see the notes after the results.", "values": {"conductivity_W_per_m_K": 4.6, "isotopically_pure_conductivity_W_per_m_K": 4.6, "conductivity_in_100_nm_grains_W_per_m_K": 2.4, "lattice_thermal_diffusivity_mm2_per_s": 3.7, "isochoric_heat_capacity_MJ_per_m3_K": 1.24, "heat_carriers": {"median_free_path_nm": 94, "median_speed_km_per_s": 1.9, "median_lifetime_ps": 53, "percent_of_heat_capacity_that_carries_half_the_heat": 0.91}, "frequency_below_which_heat_is_carried_cm-1": {"50%": 27, "90%": 74}, "percent_of_heat_by_frequency_cm-1": {"0 to 20": 30, "20 to 40": 40, "40 to 60": 14, "60 to 80": 6, "80 to 100": 3, "100 to 120": 3, "over 120": 3}, "percent_of_heat_by_branch": {"1": 26, "2": 29, "3": 18, "4": 1, "5": 2, "6": 3, "7 to 24": 21}, "modes_that_carry_the_most_heat": [{"branch": 3, "at": "q = (1/11, 0, 0)", "equivalent_wavevectors": 6, "frequency_cm-1": 17, "speed_km_per_s": 3.5, "lifetime_ps": 220, "percent_of_heat": 7.9}, {"branch": 3, "at": "q = (1/11, 1/11, 0)", "equivalent_wavevectors": 12, "frequency_cm-1": 25, "speed_km_per_s": 3.7, "lifetime_ps": 78, "percent_of_heat": 5.2}, {"branch": 2, "at": "q = (1/11, 0, 0)", "equivalent_wavevectors": 6, "frequency_cm-1": 11, "speed_km_per_s": 2.2, "lifetime_ps": 350, "percent_of_heat": 4.8}, {"branch": 1, "at": "q = (1/11, 0, 0)", "equivalent_wavevectors": 6, "frequency_cm-1": 11, "speed_km_per_s": 2.2, "lifetime_ps": 350, "percent_of_heat": 4.8}, {"branch": 2, "at": "q = (1/11, 1/11, 0)", "equivalent_wavevectors": 12, "frequency_cm-1": 15, "speed_km_per_s": 2.2, "lifetime_ps": 180, "percent_of_heat": 4.4}, {"branch": 1, "at": "q = (1/11, 1/11, 0)", "equivalent_wavevectors": 12, "frequency_cm-1": 10, "speed_km_per_s": 1.5, "lifetime_ps": 270, "percent_of_heat": 3.3}, {"branch": 1, "at": "q = (2/11, 1/11, 0)", "equivalent_wavevectors": 24, "frequency_cm-1": 18, "speed_km_per_s": 2.0, "lifetime_ps": 87, "percent_of_heat": 2.7}, {"branch": 1, "at": "q = (2/11, 1/11, 1/11)", "equivalent_wavevectors": 24, "frequency_cm-1": 20, "speed_km_per_s": 1.9, "lifetime_ps": 97, "percent_of_heat": 2.5}], "heat_capacity_weighted_anharmonic_linewidth_percent_of_frequency": 2.9, "that_linewidth_without_four_phonon_scattering_percent": 1.9, "cubic_forces_at_classical_thermal_displacements_percent_of_harmonic": 26, "four_phonon_percent_of_heat_carrying_phonons_scattering": 33, "tunnelling_percent_of_conductivity": 3}, "structure": {"cell": {"a": 6.413}, "sites": [["In", "4e", 0.2413, 0.2413, 0.2413], ["Sb", "3c", 0, 0.5, 0.5], ["As", "1a", 0, 0, 0]], "relaxed_in": "r²SCAN+rVV10", "starting_structure": "an ordered model of a disordered alloy, made by putting other elements into a structure from the Materials Project or the Crystallography Open Database and relaxing it with the learned potential PET-OMat"}, "ground_state": {"method": "r²SCAN+rVV10", "program": "dft", "energy_above_hull_meV_per_atom": 15, "magnetic_order": "none"}, "notes_on_the_results": {"notes": ["In r²SCAN+rVV10 the crystal has no gap, or one of under 0.1 eV. Heat that electrons carry, which is most of a good metal's, is left out, and so is their scattering of phonons. In our test, InAs, InSb and black phosphorus, whose calculated gaps are under 0.1 eV, came within 13% of their measured conductivities. Cu, TiC and θ-TaN came within 15% of the lattice's part in published calculations that have that scattering, but W was 4 times as high. Al was about 2 to 3.5 times as high as published even without it. TiN, HfN, TaC and NbC, which were checked for their high values, were 4 to 9 times as high as published lattice parts.", "The conductivity would be 61% higher without four-phonon scattering, and 1% lower in the relaxation-time approximation.", "Our own correction for the longest sound waves, which phono3py's mesh samples poorly, gives 13% of the conductivity.", "A separate calculation of its harmonic spectrum, by frozen waves, found no imaginary mode at its own wavevectors.", "The remaining notes are on the crystal's structure and ground state.", "The ground state's bands, in r²SCAN+rVV10, touch or overlap only slightly, and that functional can close a real gap."]}, "run_times": {"this_property": ["Drawing of randomly displaced supercells: 1 s on 4 vCPUs (Intel Xeon).", "r²SCAN+rVV10 single point, 82 runs: from 14 s (32 atoms, 18 k-points) to 54 s (40 atoms, 36 k-points) on 16 vCPUs, summing to 31 min.", "phono3py and FourPhonon, phonon Boltzmann transport with three-phonon scattering and randomly sampled four-phonon processes, after a fit of force constants to given forces (8 atoms, 1,331 three-phonon q-points): 58 s on 16 vCPUs (Intel Xeon).", "Together these used 8.6 vCPU-hours."]}}